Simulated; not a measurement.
{"formula": "RhSi4", "space_group": "P3_121", "property": "relaxed structure and formation energy", "method": {"name": "r²SCAN", "program": "dft", "known_error": "On alloys and other crystals with few anions or none in our tests, it missed measured formation enthalpies by 0.05 eV per atom and volumes by 1.5% on average. Its competing phases and elements may have used any of our builds. Put on one zero, their energies agreed within 0.13 meV per atom in nine of ten, but about one magnetic run in fifty ended in another state."}, "notes": ["A learned potential took the relaxation's first steps, and DFT finished it. No distortion of lower symmetry was looked for, except any that an order of spins or orbitals brings, so the crystal may be unstable against one.", "The hull is built from a list of measured and predicted phases of these elements, in the same method. Most of those were relaxed by a learned potential and then loosely by DFT, which in a few left the potential's cell as it was.", "In our tests the cohesive energies of 22 transition metals missed by 0.4 eV per atom on average, and a compound carries its elements' errors in proportion.", "The states at the Fermi level are averaged over about 0.1 eV.", "A label such as Si1 counts that element's sites, in the structure's order.", "The formation energy is relative to fcc Rh and diamond Si."], "structure": {"cell": {"a": 5.931, "c": 7.496}, "sites": [["Rh", "3a", 0.3157, 0, "1/3"], ["Si", "3b", 0.0612, 0, "5/6"], ["Si", "3b", 0.6022, 0, "5/6"], ["Si", "6c", 0.2175, 0.4672, 0.9569]], "relaxed_in": "r²SCAN", "before_relaxation": {"source": "a guess, made by putting other elements into another crystal's structure, and relaxing or resizing it with learned potentials", "space_group": "P3_121", "cell": {"a": 5.916, "c": 7.471}, "sites": [["Rh", "3a", 0.3167, 0, "1/3"], ["Si", "3b", 0.0639, 0, "5/6"], ["Si", "3b", 0.6068, 0, "5/6"], ["Si", "6c", 0.2149, 0.4648, 0.9598]]}}, "values": {"formation_energy_eV_per_atom": -0.225, "energy_above_hull_meV_per_atom": 119, "cohesive_energy_eV_per_atom": 5.05, "band_gap_eV": 0.0, "states_at_fermi_level_per_eV_per_atom": 0.3, "unenhanced_sommerfeld_coefficient_mJ_per_K2_per_mol_of_atoms": 0.71, "density_g_per_cm3": 4.7, "volume_Å3_per_atom": 15.22, "magnetic_order": "none", "dimensions_of_bonding": 3, "is_polar": false, "nearest_neighbours_Å": {"Si–Si": 2.41, "Rh–Si": 2.42}, "neighbours": {"Rh": "8 Si (4 at 2.42, 2 at 2.46 and 2 at 2.49 Å)", "Si1": "2 Rh at 2.42 Å and 7 Si (2 at 2.58, 4 at 2.61 and 1 at 2.72 Å)", "Si2": "3 Si (2 at 2.41 and 1 at 2.72 Å) and 2 Rh at 2.49 Å", "Si3": "4 Si (1 at 2.41, 2 at 2.61 and 1 at 2.65 Å) and 2 Rh at 2.42 and 2.46 Å"}, "lowest_mixture_of_other_formulas": [{"formula": "Si", "share_of_atoms": 0.533}, {"formula": "Rh3Si4", "space_group": "Pnma", "share_of_atoms": 0.467, "formation_energy_eV_per_atom": -0.739, "structure_is_from": "the Materials Project"}], "energy_above_that_mixture_meV_per_atom": 119}, "notes_on_the_results": {"notes": ["Learned potentials relaxed some other structures of this formula and put them higher, and DFT didn't calculate them. The nearest is in space group I4_1/acd, and is estimated to lie about 110 meV per atom higher.", "The relaxed crystal is itself among the listed phases, one built by analogy with a form of RhSn₄.", "No moments survive from a start with parallel spins."]}, "run_times": {"relaxation_and_ground_state": ["The learned potential PET-MAD, first guess at the structure, which DFT may not use (15 atoms): 11 s on 4 vCPUs (Intel Xeon).", "r²SCAN single point, 3 runs (15 atoms): from 10 s (144 k-points, light settings) to 20 s (144 k-points, spin-polarised, light settings) on 4 vCPUs (AMD EPYC), summing to 44 s.", "r²SCAN single point (15 atoms, 525 k-points): 9 s on 16 vCPUs (AMD EPYC).", "r²SCAN relaxation (15 atoms, 240 k-points, 6 steps): 11 s on 16 vCPUs (AMD EPYC).", "r²SCAN single point with band energies (15 atoms, 243 k-points, bands at 117 k-points): 15 s on 16 vCPUs (AMD EPYC).", "Together these used 13 vCPU-minutes."]}}